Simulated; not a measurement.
{"formula": "Cu15Zn4In", "space_group": "P4/mmm", "property": "optical response and colour of a metal", "method": {"name": "r²SCAN", "program": "dft", "known_error": "In our tests on 21 metals, its reflectance near 633 nm missed the measured one by 4 percentage points in the median, but by 19 to 28 in copper, TiN and AuAl₂, and in an earlier test by 38 in VN."}, "notes": ["The spectrum is that of independent particles, without local fields or spin–orbit coupling. The free electrons' damping isn't calculated, but taken as 0.1 eV. The transitions between bands are smeared by 0.1 eV, and their lifetimes, which would smooth peaks and dips, are left out.", "A reflectance is a flat surface's at normal incidence, and the colour is that of its mirror reflection in daylight. They and ε are means over polarisations. The film is free-standing and has that mean ε, and the sunlight is AM1.5G. The sphere is far smaller than the wavelength, and a value for a range is a mean over photon energy.", "r²SCAN puts the filled d bands of Cu too high, so any transitions from them begin too low, in a true metal by some tenths of an eV.", "The lowest plasmon is taken as the first energy at which ε₁ rises through zero with an ε₂ under 2, or under 5 if that zero is sharp. The strongest peak of energy loss can lie far higher. Over 8 eV ε₁ often grazes zero, so the plasmon can be many eV wide, and another zero could have counted. Its energy hasn't been tested against measurement."], "values": {"unscreened_plasma_energy_of_free_electrons_eV": 8.03, "least_unscreened_plasma_energy_over_polarisations_eV": 7.63, "polarisation_of_plasmon_and_onset": "none, as they are those of the mean ε", "lowest_plasmon_eV": 10.46, "interband_onset_eV": null, "reflectance_percent": {"450 nm": 47, "550 nm": 69, "633 nm": 88, "650 nm": 91}, "permittivity_at_633_nm": {"ε1": -13, "ε2": 3.5}, "interband_ε2": {"0.5 eV": 49, "0.75 eV": 17, "1 eV": 7.0, "1.25 eV": 3.7, "1.5 eV": 2.4, "2 eV": 3.0, "3 eV": 9.2, "5 eV": 6.2}, "plasmonic_quality_−ε1/ε2_at_633_nm": 3.9, "colour_CIELAB": {"L*": 87, "a*": 6, "b*": 20, "C*": 21}, "sunlight_absorbed_by_an_opaque_piece_percent": 18, "daylight_through_a_10_nm_film_percent": 50, "width_of_hyperbolic_range_eV": 0.0, "absorption_of_a_small_sphere_in_water_um2_per_um3": {"400 to 700 nm": 27, "700 to 1350 nm": 0.67}, "mean_interband_ε2_from_800_to_2500_nm": 12}, "structure": {"cell": {"a": 3.681, "c": 18.145}, "sites": [["Cu", "1a", 0, 0, 0], ["Cu", "2e", 0, 0.5, 0.5], ["Cu", "2g", 0, 0, 0.2078], ["Cu", "2g", 0, 0, 0.4027], ["Cu", "4i", 0, 0.5, 0.1096], ["Cu", "4i", 0, 0.5, 0.3052], ["Zn", "2h", 0.5, 0.5, 0.2073], ["Zn", "2h", 0.5, 0.5, 0.4026], ["In", "1c", 0.5, 0.5, 0]], "relaxed_in": "r²SCAN", "starting_structure": "a calculated one from the Alexandria database"}, "ground_state": {"method": "r²SCAN", "program": "dft", "energy_above_hull_meV_per_atom": 15, "magnetic_order": "none"}, "notes_on_the_results": {"notes": ["The free electrons' plasma energy is 8.03 eV (8.2 across c and 7.6 along c). With the transitions between bands, the lowest plasmon lies at 10.46 eV, where the mean ε₁ rises through zero and ε₂, with the free electrons' part, is 1.7.", "Up to 8 eV, the mean ε₂ of the transitions between bands has a local peak of 9.3 at 3.1 eV. It is already over 1 at 0.3 eV, the lowest energy that is looked at, so no onset is given. A clear window, in which it stays under 1 just above the plasmon, is looked for only where the plasmon lies under 5 eV.", "At 633 nm, depending on the polarisation, it reflects 89% across c and 86% along c, a contrast of 3 points.", "Between 0.5 and 5 eV, a small sphere of it in water absorbs with its most prominent peak at 2.48 eV, where its cross-section for each volume is 41 μm² per μm³ and ε is −4.4 + 6.3i for the polarisation that absorbs most. By 5 eV that cross-section has risen further, to 85. The sphere's plasmon needs ε₁ near −3.5 and a small ε₂."]}, "run_times": {"this_property": ["r²SCAN single point with independent-particle optics (20 atoms, 288 k-points, 259 bands, k·p interpolation between the k-points): 9.1 min on 4 vCPUs (Intel Xeon)."]}}